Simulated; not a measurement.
{"formula": "Ca3Ga2GeSi", "space_group": "Imm2", "property": "relaxed structure and formation energy", "method": {"name": "r²SCAN", "program": "dft", "known_error": "On alloys and other crystals with few anions or none in our tests, it missed measured formation enthalpies by 0.05 eV per atom and volumes by 1.5% on average. Its competing phases and elements may have used any of our builds. Put on one zero, their energies agreed within 0.13 meV per atom in nine of ten, but about one magnetic run in fifty ended in another state."}, "notes": ["A learned potential took the relaxation's first steps, and DFT finished it. No distortion of lower symmetry was looked for, except any that an order of spins or orbitals brings, so the crystal may be unstable against one.", "The hull is built from a list of measured and predicted phases of these elements, in the same method. Most of those were relaxed by a learned potential and then loosely by DFT, which in a few left the potential's cell as it was.", "The states at the Fermi level are averaged over about 0.1 eV.", "A label such as Ca1 counts that element's sites, in the structure's order.", "Our list of phases has no other structure of this formula, so none was compared."], "values": {"formation_energy_eV_per_atom": -0.656, "energy_above_hull_meV_per_atom": 0, "cohesive_energy_eV_per_atom": 3.58, "band_gap_eV": 0.0, "states_at_fermi_level_per_eV_per_atom": 0.24, "unenhanced_sommerfeld_coefficient_mJ_per_K2_per_mol_of_atoms": 0.56, "density_g_per_cm3": 3.6, "volume_Å3_per_atom": 23.75, "magnetic_order": "none", "dimensions_of_bonding": 3, "is_polar": true, "nearest_neighbours_Å": {"Ga–Ga": 2.41, "Ga–Si": 2.45, "Ga–Ge": 2.49, "Ca–Ga": 3.1, "Ca–Ge": 3.12}, "neighbours": {"Ca1": "2 Ga at 3.10 Å, 1 Ge at 3.12 Å, 4 Si at 3.12 Å and 6 Ca (4 at 3.86 and 2 at 3.90 Å)", "Ca2": "4 Ge at 3.12 Å, 2 Ga at 3.12 Å, 1 Si at 3.15 Å and 6 Ca (4 at 3.86 and 2 at 3.93 Å)", "Ca3": "8 Ga at 3.26 Å, 2 Si at 3.42 Å, 2 Ge at 3.47 Å and 4 Ca (2 at 3.90 and 2 at 3.93 Å)", "Ga1": "1 Ga at 2.41 Å, 2 Si at 2.45 Å and 6 Ca (2 at 3.10 and 4 at 3.26 Å)", "Ga2": "1 Ga at 2.41 Å, 2 Ge at 2.49 Å and 6 Ca (2 at 3.12 and 4 at 3.26 Å)", "Ge": "2 Ga at 2.49 Å (109° apart) and 7 Ca (5 at 3.12 and 2 at 3.47 Å)", "Si": "2 Ga at 2.45 Å (112° apart) and 7 Ca (4 at 3.12, 1 at 3.15 and 2 at 3.42 Å)"}, "lowest_mixture_of_other_formulas": [{"formula": "Ca3Ga2Ge2", "space_group": "Immm", "share_of_atoms": 0.5, "formation_energy_eV_per_atom": -0.706, "structure_is_by_analogy": true}, {"formula": "Ca3Ga2Si2", "space_group": "Immm", "share_of_atoms": 0.5, "formation_energy_eV_per_atom": -0.607, "structure_is_by_analogy": true}], "energy_above_that_mixture_meV_per_atom": 0}, "structure": {"cell": {"a": 4.057, "b": 4.506, "c": 18.191}, "sites": [["Ca", "2a", 0, 0, 0], ["Ca", "2a", 0, 0, 0.3683], ["Ca", "2b", 0, 0.5, 0.6832], ["Ga", "2b", 0, 0.5, 0.117], ["Ga", "2b", 0, 0.5, 0.2495], ["Ge", "2a", 0, 0, 0.8285], ["Si", "2a", 0, 0, 0.5417]], "relaxed_in": "r²SCAN", "before_relaxation": {"source": "a calculated one from the Open Quantum Materials Database", "space_group": "Imm2", "cell": {"a": 4.077, "b": 4.504, "c": 18.345}, "sites": [["Ca", "2a", 0, 0, 0], ["Ca", "2a", 0, 0, 0.3686], ["Ca", "2b", 0, 0.5, 0.6829], ["Ga", "2b", 0, 0.5, 0.1166], ["Ga", "2b", 0, 0.5, 0.2496], ["Ge", "2a", 0, 0, 0.8296], ["Si", "2a", 0, 0, 0.5406]]}}, "notes_on_the_results": {"notes": ["The formation energy is relative to fcc Ca, α-Ga, diamond Ge and diamond Si.", "No moments survive from a start with parallel spins.", "Its electrons could fill whole bands, but these overlap the next by at least 1.68 eV."]}, "run_times": {"relaxation_and_ground_state": ["The learned potential PET-MAD, first guess at the structure, which DFT may not use (7 atoms): 10 s on 4 vCPUs (AMD EPYC).", "r²SCAN single point, 4 runs (7 atoms): from 11 s (64 k-points, spin-polarised) to 21 s (512 k-points) on 4 vCPUs (AMD EPYC), summing to 63 s.", "r²SCAN relaxation (7 atoms, 243 k-points, 5 steps): 11 s on 16 vCPUs (AMD EPYC).", "r²SCAN single point with band energies (7 atoms, 320 k-points, bands at 239 k-points): 18 s on 16 vCPUs (AMD EPYC).", "Together these used 13 vCPU-minutes."]}}